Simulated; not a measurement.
{"formula": "NbPd2Pt3", "space_group": "P2_1/m", "property": "orbital make-up of the electronic states", "method": {"name": "r²SCAN, with Löwdin's projections of the states", "program": "our DFT code", "known_error": "In our tests on 61 crystals, our DFT code and VASP agreed within 0.05 eV on a centre and 1 point on a share nine times in ten, but another choice of orbitals often changes a share by 10 to 60% of itself, and typically moves a centre by 0.1 eV, or by 0.3 for an early metal's d and 0.7 for a metal's p."}, "notes": ["Our DFT code projects the states on free atoms' orbitals, made orthogonal by Löwdin's method, and our own script averages over energy, so counts and shares are approximate.", "A shell's centre is the mean energy of the middle 80% of its filled states, over all its element's atoms, and its marks are the means around their 10% and 90% points. Its count includes its share of the bonds, so a formally empty shell has one too.", "Energies are from the Fermi level, and states are counted down to −12 eV, or −17 for Nb 4d. A shell may have gaps between its marks, so its centre is a mean and needn't be a level. Weight in a distant band can pull a mark far out, and the centre too.", "Densities of states are of both spins, and are converged to about 5%, except beside narrow peaks and in dips. Those at the Fermi level are averaged over about 0.1 eV, so beside a steep edge they take in its tail.", "The rest of the states lies in shells that aren't named, such as most elements' outer s, or in no orbital, as between the atoms. Most metals' empty p shells aren't projected on, so their neighbours' counts and shares take in part of that weight.", "These states are calculated without spin–orbit coupling, which would split Pt 5d."], "values": {"filled_shells": {"Nb 4d": {"electrons_per_atom": 4.0, "centre_eV": -3.57, "lower_mark_eV": -6.1, "upper_mark_eV": -0.8}, "Pd 4d": {"electrons_per_atom": 9.2, "centre_eV": -3.26, "lower_mark_eV": -5.6, "upper_mark_eV": -1.1}, "Pt 5d": {"electrons_per_atom": 8.9, "centre_eV": -3.6, "lower_mark_eV": -5.9, "upper_mark_eV": -1.1}}, "states_at_the_fermi_level_per_eV_per_atom": 0.54, "mean_states_per_eV_per_atom_in_ranges_from_the_fermi_level": {"−1.5 to 0 eV": 0.9, "−0.3 to 0 eV": 0.58, "0 to 0.3 eV": 0.55, "0 to 1.5 eV": 0.7}, "shares_at_the_fermi_level_percent": {"Pt 5d": 44, "Nb 4d": 22, "Pd 4d": 20, "the rest": 15}, "states_at_the_fermi_level_per_eV_per_atom_of_its_element": {"Nb 4d": 0.7, "Pd 4d": 0.32, "Pt 5d": 0.48}}, "structure": {"cell": {"a": 5.614, "b": 3.913, "c": 8.387, "beta": 90.32}, "sites": [["Nb", "2e", 0.1304, 0.25, 0.2535], ["Pd", "2e", 0.1241, 0.25, 0.9187], ["Pd", "2e", 0.6257, 0.25, 0.5872], ["Pt", "2e", 0.1205, 0.25, 0.5858], ["Pt", "2e", 0.6319, 0.25, 0.9083], ["Pt", "2e", 0.6323, 0.25, 0.2475]], "relaxed_in": "r²SCAN", "starting_structure": "a calculated one from the Alexandria database"}, "ground_state": {"method": "r²SCAN", "program": "our DFT code", "energy_above_hull_meV_per_atom": 14, "magnetic_order": "none"}, "notes_on_the_results": {"notes": ["Within 1.5 eV of the Fermi level the density of states, per eV and atom and averaged over about 0.1 eV, is highest (1.42) at the lower end of that range. Within 1.5 eV of the Fermi level it is lowest (0.46) at +0.75 eV."]}, "run_times": {"this_property": ["Our DFT code, r²SCAN single point with density of states (12 atoms, 315 k-points, 1,632-point k-mesh for the density of states): 53 s on 16 vCPUs (AMD EPYC)."]}}